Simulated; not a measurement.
{"formula": "CaO", "space_group": "Fm-3m", "property": "core-level shift in X-ray photoemission", "of": {"line": "O 1s", "reference": "IrO₂, in space group 136"}, "method": {"name": "r²SCAN without spin–orbit coupling, with a core electron taken out of one atom in a supercell of 32 atoms, and the valence electrons relaxed (ΔSCF). Our own script subtracts the reference crystal's result", "program": "VASP 6.6.1, with our DFT code and pydefect 0.10.1 for a charged supercell's images", "known_error": "In our tests on 16 lines of oxides with a gap, 11 shifts were 0.4 to 1.5 eV above the measured ones, by 1.1 on average, and the others, which were Ti's and those of the narrow-gap Bi₂O₂Se, were up to 0.8 below them."}, "notes": ["The hole leaves the supercell charged. The screening part includes a correction of +0.78 eV for its periodic images, with the electrons' permittivity of 3.5 that our DFT code gives in r²SCAN.", "Counted from the valence band's top, as the known error's measurements of such crystals are too, a shift tells as much of that top as of the atom's charge. Counted from the Fermi level, as most spectra are, the line would lie higher by up to that top's real distance from the conduction band. The top is r²SCAN's, whose error differs between kinds of state, so a small shift between two crystals with unlike tops may be the functional's.", "A positive shift is a higher binding energy than the reference's. The initial-state part is from the level's depth in the ground state, and the screening part is positive where the hole is screened less well than in the reference. Satellites, vibrations and surfaces are left out.", "The level's depth is from the crystal's own cell, and the screening part from two runs of the supercell with the same settings, with the hole and without. There the hole's atom is a species of its own, and the others may have softer PAW files.", "The reference was calculated at its measured structure.", "The remaining notes are on the crystal's structure and ground state.", "The gap in r²SCAN is typically 20 to 30% too narrow, by our tests."], "structure": {"cell": {"a": 4.795}, "sites": [["Ca", "4a", 0, 0, 0], ["O", "4b", 0.5, 0.5, 0.5]], "relaxed_in": "r²SCAN", "starting_structure": "a measured one from the Crystallography Open Database"}, "values": {"binding_energy_from_the_valence_band_top_eV": 527.5, "binding_energy_shift_eV": -2.5, "initial_state_part_eV": -4.26, "screening_part_eV": 1.75, "counted_from": "the valence band's top", "reference_counted_from": "the Fermi level"}, "ground_state": {"method": "r²SCAN", "program": "our DFT code", "energy_above_hull_meV_per_atom": 0, "magnetic_order": "none"}, "run_times": {"this_property": ["Our DFT code, r²SCAN DFPT permittivity and Born charges with their ground state (2 atoms, 7×7×7 k-mesh, 7×7×7 k-mesh for the density and further k-points of its own for the field's response): 4 s on 4 vCPUs (AMD EPYC).", "pydefect, image-charge correction: 1 s on 4 vCPUs (Intel Xeon).", "Its runs, timed or not, include those on its reference."]}}